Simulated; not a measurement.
{"formula": "Ba4AuSn", "space_group": "C2/c", "property": "Mössbauer parameters", "of": {"nucleus": "197Au"}, "method": {"name": "r²SCAN", "program": "dft", "known_error": "Those of linear gold(I) were 11 to 38% too small, and those of square-planar gold(III) up to 1.9 mm/s off, most of all where the measured one is near zero. These runs use the DFT code's usual PAW data, as the ground state did."}, "notes": ["The hyperfine field rests on the calculated magnetic order, leaves out its orbital and dipolar parts, which can be as large, and isn't given as a value. It has hardly been tested at this nucleus, and may be several times off.", "Spin–orbit coupling is left out, which can move the gradients at and beside Au and Sn. In our tests it moved some heavy elements' by next to nothing, and Bi's in Bi₂Se₃ by over half.", "The gradients are those of the magnetic state, whose order, uneven filling of the orbitals or slight distortion can give a site a gradient or an asymmetry that the structure's symmetry forbids.", "The line was fitted to shifts from −1.47 to +2.45 mm/s, so one outside that range may be further off.", "The remaining notes are on the crystal's structure and ground state.", "r²SCAN can give a metal moments that are too large, or that the real one lacks, and can choose the wrong order."], "structure": {"cell": {"a": 10.817, "b": 15.715, "c": 7.913, "beta": 125.92}, "sites": [["Ba", "8f", 0.1218, 0.1824, 0.0911], ["Ba", "8f", 0.2094, 0.4454, 0.2808], ["Au", "4e", 0, -0.0008, 0.25], ["Sn", "4e", 0, 0.6324, 0.25]], "relaxed_in": "r²SCAN", "starting_structure": "a calculated one from the Alexandria database"}, "values": {"sites": {"Au": {"isomer_shift_mm_per_s": null, "quadrupole_splitting_mm_per_s": 3.14, "Vzz_1e21_V_per_m2": 28.2, "asymmetry": 0.56, "Vzz_axis": "at 21° to its shortest bond (to Ba)", "contact_hyperfine_field_T": null}}}, "ground_state": {"method": "r²SCAN", "program": "dft", "energy_above_hull_meV_per_atom": 76, "magnetic_order": "ferromagnetic"}, "notes_on_the_results": {"notes": ["The parameters are for atoms at rest. Velocities are for the γ ray of 77.3 keV. The splitting has the sign of eQVzz, for the ground level's tabulated quadrupole moment Q of +547 mb (Stone, IAEA, INDC(NDS)-0833, 2021).", "At Au the isomer shift comes out as +7.23 mm/s.", "At Au the calculation gives a contact hyperfine field of −75.3 T, counted as positive along the crystal's net spin moment.", "The isomer shift is against a source in Pt, from the density at the nucleus by a straight line that is fitted to the measured shifts of 12 sites. It misses those by nearly a fifth of their range, so the shift isn't given as a value."]}, "run_times": {"this_property": ["r²SCAN single point with electric field gradients (12 atoms, 320 k-points, spin-polarised): 5.7 min on 16 vCPUs (Intel Xeon).", "r²SCAN single point with electric field gradients on a coarser k-mesh as a check (12 atoms, 168 k-points, spin-polarised): 2.1 min on 16 vCPUs (Intel Xeon).", "Together these used 2.1 vCPU-hours."]}}